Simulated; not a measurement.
{"formula": "Na2CuCrF7", "space_group": "Pnma", "property": "electric field gradients and quadrupole couplings", "method": {"name": "r²SCAN+U (U = 3 eV on Cu and 1 eV on Cr)", "program": "dft", "known_error": "In our tests on 74 crystals, none a known magnet or with a U, 83 quadrupole couplings lay typically 10% from the measured ones, but small ones can be far off, and in four salts with nearly degenerate d orbitals Fe's Mössbauer splittings were mostly 1.6 to 3 times too large."}, "notes": ["The gradients are for atoms at rest. Vzz is the tensor's principal value of largest size. A coupling is the size of eQVzz/h, for the isotope's tabulated quadrupole moment Q (Stone, IAEA, INDC(NDS)-0833, 2021). A site's number counts its element's sites in the structure's order.", "The remaining notes are on the crystal's structure and ground state.", "In our tests on five chlorides and bromides, the gap in r²SCAN with a U was up to 1.5 eV too narrow. We have tested no fluoride, whose gap may be several eV too narrow.", "r²SCAN+U can choose the wrong magnetic order, or give one to a crystal that really has none."], "caution": "Some of these results are doubtful; see the notes after them.", "structure": {"cell": {"a": 10.325, "b": 7.043, "c": 7.525}, "sites": [["Na", "4a", 0, 0, 0], ["Na", "4c", 0.2474, 0.25, 0.2813], ["Cu", "4b", 0, 0, 0.5], ["Cr", "4c", 0.2376, 0.25, 0.7852], ["F", "4c", 0.0076, 0.25, 0.407], ["F", "4c", 0.1535, 0.25, 0.0148], ["F", "4c", 0.3265, 0.25, 0.5589], ["F", "8d", 0.1211, 0.0488, 0.731], ["F", "8d", 0.1483, 0.5473, 0.3495]], "relaxed_in": "r²SCAN+U (U = 3 eV on Cu and 1 eV on Cr)", "starting_structure": "a calculated one from the Materials Project"}, "values": {"sites": {"Na1": {"Vzz_1e21_V_per_m2": -1.11, "asymmetry": 0.12, "isotope": "23Na", "quadrupole_coupling_size_MHz": 2.79, "highest_NQR_line_MHz": 1.4}, "Na2": {"Vzz_1e21_V_per_m2": -1.22, "asymmetry": 0.93, "isotope": "23Na", "quadrupole_coupling_size_MHz": 3.07, "highest_NQR_line_MHz": 1.74}, "Cu": {"Vzz_1e21_V_per_m2": -25.9, "asymmetry": 0.56, "Vzz_axis": "at 88° to its shortest bond (to F)", "isotope": "63Cu", "quadrupole_coupling_size_MHz": 138, "highest_NQR_line_MHz": 72.5}, "Cr": {"Vzz_1e21_V_per_m2": 1.4, "asymmetry": 0.39, "isotope": "53Cr", "quadrupole_coupling_size_MHz": 5.07, "highest_NQR_line_MHz": 2.6}, "F1": {"Vzz_1e21_V_per_m2": 11.1, "asymmetry": 0.35}, "F2": {"Vzz_1e21_V_per_m2": 7.68, "asymmetry": 0.12}, "F3": {"Vzz_1e21_V_per_m2": 8.53, "asymmetry": 0.07}, "F4": {"Vzz_1e21_V_per_m2": 7.65, "asymmetry": 0.39}, "F5": {"Vzz_1e21_V_per_m2": 10.1, "asymmetry": 0.43}}}, "ground_state": {"method": "r²SCAN+U", "program": "dft", "energy_above_hull_meV_per_atom": 6, "magnetic_order": "antiferromagnetic"}, "notes_on_the_results": {"notes": ["By Löwdin's projections, Cu's d orbitals hold 9.14 electrons, and dxy + dx²−y² − (dxz + dyz)/2 − dz² is −0.77, with z along the axis of Vzz. These counts move charge from anions to cations, so they compare only between sites with like neighbours, and to about 0.03 electron. A positive imbalance makes Vzz more positive, but uneven p orbitals, which aren't counted, often outweigh it.", "The gradients are those of the magnetic state, whose order, uneven filling of the orbitals or slight distortion can give a site a gradient or an asymmetry that the structure's symmetry forbids. Where it makes a site's atoms differ, the largest is given. Vzz runs from +1.30 to +1.40 at Cr and from +10.1 to +11.1 at F1. An NQR line leaves out the hyperfine field of that order, which would split it.", "Where the asymmetry is near 1, Vzz's sign and axis say little.", "The remaining notes are on the crystal's structure and ground state.", "In its magnetic order, a distortion shifts atoms by up to 0.01 Å, which is averaged out in the structure that is given.", "The electrons with a U may settle in several states, and this is the lowest that a search found in this cell."]}, "run_times": {"this_property": ["r²SCAN+U single point with electric field gradients (88 atoms, 36 k-points, spin-polarised): 7.3 min on 16 vCPUs (AMD EPYC).", "r²SCAN+U single point (88 atoms, 36 k-points, spin-polarised): 9.3 min on 16 vCPUs (AMD EPYC).", "Together these used 4.4 vCPU-hours."]}}